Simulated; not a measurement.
{"formula": "RbAuI3", "space_group": "C2/m", "property": "the band gap in the modified Becke–Johnson potential, a semilocal stand-in for a hybrid", "method": {"name": "the mBJ potential, starting from the crystal as relaxed in r²SCAN+rVV10", "program": "VASP 6.6.1", "run_in": "mBJ", "in_general": "Tran and Blaha's potential (2009) is made for gaps. It is self-consistent on the ground state's structure and magnetic order, without spin–orbit coupling. In our tests against measured gaps, it erred by 0.2 eV without bias for 29 common s–p semiconductors, where r²SCAN was 0.55 too low. mBJ averaged 0.7 too low for wide-gap insulators, 0.4 for empty d shells and 1.3 for copper(I). Open d shells can be far off. VASP gives the potential and its levels, and our own scripts find the band edges.", "caveats": ["The authors of mBJ fitted its two parameters to the measured band gaps of 23 solids, and this crystal may have been among them."]}, "structure": {"cell": {"a": 13.411, "b": 7.923, "c": 8.559, "beta": 119.11}, "sites": [["Rb", "4i", 0.2265, 0, 0.7223], ["Au", "2a", 0, 0, 0], ["Au", "2d", 0, 0.5, 0.5], ["I", "4i", 0.2221, 0, 0.1485], ["I", "8j", 0.0355, 0.2625, 0.3094]], "relaxed_in": "r²SCAN+rVV10", "starting_structure": "a measured one from the Crystallography Open Database"}, "values": {"band_gap_in_mBJ_in_eV": 0.48, "excess_of_the_least_direct_gap_over_the_band_gap_in_mBJ_in_eV": 0.07}, "notes_on_the_results": {"notes": ["Band gap in mBJ, by VASP, on the structure that r²SCAN+rVV10 gave: 0.48 eV, indirect, from a point near k = (0.57, 0, −0.46) to a point near k = (0, 0.5, 0). The least direct gap is 0.55 eV, at a point near k = (0, 0.5, 0). Here k is in the reciprocal axes of the conventional cell.", "The potential's strength c, which follows from the cell's mean of |∇ρ|/ρ, is 1.29. Becke and Johnson's own potential has c = 1.", "Band gap in r²SCAN+rVV10 itself, by our DFT code in the ground state: 0.58 eV, indirect, from a point near k = (0.67, 0, −0.44) to a point near k = (0, 0.5, 0)."]}, "run_times": {"this_calculation": ["VASP, mBJ ground state and band-edge search (10 atoms, 48 k-points): 7.4 min on 16 vCPUs (AMD EPYC)."]}}